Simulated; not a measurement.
{"formula": "RbCrSnO4", "space_group": "Pm", "property": "orbital make-up of the electronic states", "method": {"name": "r²SCAN+U (U = 1 eV on Cr), with Löwdin's projections of the states", "program": "our DFT code", "known_error": "In our tests on eleven compounds of Cr to Ni, VASP's U, which acts on other orbitals than our DFT code's, gave the d states 1 to 9 points more of the valence edge, in one made the lowest empty state another band's, and moved the d states' centre up by up to 0.4 eV and the anion's p down by up to 0.6 in the five where those were compared, while another choice of orbitals often changes a share by 10 to 60% of itself."}, "notes": ["Our DFT code projects the states on free atoms' orbitals, made orthogonal by Löwdin's method, and our own script averages over energy, so counts and shares are approximate.", "A shell's centre is the mean energy of the middle 80% of its filled states, over all its element's atoms, and its marks are the means around their 10% and 90% points. Its count includes its share of the bonds, so a formally empty shell has one too.", "What a shell has below the lowest energy that is counted, as in the 2s bands of N, O and F, is left out, so its count can be short.", "Energies are from the valence-band top, and states are counted down to −12 eV, or −17 for Rb 4p and Sn 5s. A shell may have gaps between its marks, so its centre is a mean and needn't be a level. Weight in a distant band can pull a mark far out, and the centre too.", "The U lowers the filled states of the shell that it acts on and raises the empty ones, so these figures depend on its size.", "The shares of the highest filled and the lowest empty state are means over any states that are degenerate with them. Those within 0.3 eV can differ, since a flatter band nearby can outweigh that state.", "These states are calculated without spin–orbit coupling, which would split Rb 4p and Sn 5p.", "The remaining notes are on the crystal's structure and ground state.", "In our tests on oxides, the gap in r²SCAN with a U missed measured ones by 0.5 eV on average, and was about as often too wide as too narrow.", "r²SCAN+U can choose the wrong magnetic order, or give one to a crystal that really has none."], "caution": "Some of these results are doubtful; see the notes after them.", "values": {"filled_shells": {"Rb 4p": {"electrons_per_atom": 6.0, "centre_eV": -10.04, "lower_mark_eV": -10.9, "upper_mark_eV": -9.5}, "Cr 3d": {"electrons_per_atom": 4.1, "centre_eV": -1.76, "lower_mark_eV": -4.6, "upper_mark_eV": -0.2}, "Sn 5s": {"electrons_per_atom": 0.7, "centre_eV": -6.5, "lower_mark_eV": -7.3, "upper_mark_eV": -3.5}, "Sn 5p": {"electrons_per_atom": 0.9, "centre_eV": -4.24, "lower_mark_eV": -5.0, "upper_mark_eV": -2.2}, "O 2p": {"electrons_per_atom": 5.1, "centre_eV": -2.75, "lower_mark_eV": -5.1, "upper_mark_eV": -1.1}}, "shares_within_0.3_eV_of_the_valence_band_top_percent": {"Cr 3d": 60, "O 2p": 35, "Sn 5s": 1, "Sn 5p": 1, "the rest": 3}, "shares_within_0.3_eV_of_the_conduction_band_bottom_percent": {"Sn 5s": 18, "O 2p": 15, "Cr 3d": 10, "Sn 5p": 1, "the rest": 56}, "shares_of_the_highest_filled_state_percent": {"Cr 3d": 57, "O 2p": 39, "the rest": 4}, "shares_of_the_lowest_empty_state_percent": {"Sn 5s": 17, "O 2p": 13, "Cr 3d": 8, "the rest": 62}}, "structure": {"cell": {"a": 5.263, "b": 3.136, "c": 6.828, "beta": 104.09}, "sites": [["Rb", "1a", 0, 0, 0], ["Cr", "1a", 0.1417, 0, 0.507], ["Sn", "1b", 0.6367, 0.5, 0.4932], ["O", "1a", 0.5216, 0, 0.6562], ["O", "1a", 0.7659, 0, 0.3404], ["O", "1b", 0.0254, 0.5, 0.6542], ["O", "1b", 0.2458, 0.5, 0.3501]], "relaxed_in": "r²SCAN+U (U = 1 eV on Cr)", "starting_structure": "a calculated one, made by putting other elements into a structure from the Materials Project or the Crystallography Open Database and relaxing it with the learned potential PET-OMat"}, "ground_state": {"method": "r²SCAN+U", "program": "our DFT code", "energy_above_hull_meV_per_atom": 4, "magnetic_order": "antiferromagnetic"}, "notes_on_the_results": {"notes": ["The highest energy at which Rb 4p holds most of the states is −9.09 eV, and the next band begins 1.50 eV above that.", "The rest of the states lies in shells that aren't named, such as most elements' outer s, or in no orbital, as between the atoms. At the conduction-band bottom it is so large that the named shells are a poor description. Most metals' empty p shells aren't projected on, so their neighbours' counts and shares take in part of that weight."]}, "run_times": {"this_property": ["Our DFT code, r²SCAN+U single point with density of states (14 atoms, 96 k-points, 864-point k-mesh for the density of states, spin-polarised): 64 s on 16 vCPUs (Intel Xeon)."]}}